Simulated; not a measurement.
{"formula": "Y", "space_group": "P6_3/mmc", "property": "sound speeds, the Debye temperature, and rough estimates of the thermal conductivity", "method": {"name": "Christoffel's equation for sound, starting from the crystal as relaxed in vdW-DF3-opt2", "program": "VASP 6.6.1", "run_in": "vdW-DF3-opt2", "by_quantity": ["Debye temperature, longitudinal speed of sound, transverse speed of sound: vdW-DF3-opt2, from the elastic constants"], "in_general": "The elastic constants, from strained cells in the ground state's own method, give the speeds and the Debye temperature. Cahill's model gives the conductivity of a glass, and Slack's formula a rough one for the crystal, with no scattering calculated and the anharmonicity guessed from Poisson's ratio. In our test on 51 measured crystals, with r²SCAN's elastic constants, Slack's was typically off by a factor of 2.6, either way. The ground state's own program gives the stresses. Our own scripts fit the elastic constants to them, and apply the published formulas.", "as_run": ["These runs relaxed the crystal again, and strained it, with the PAW file Y_sv."]}, "structure": {"cell": {"a": 3.612, "c": 5.605}, "sites": [["Y", "2c", "1/3", "2/3", 0.25]], "relaxed_in": "vdW-DF3-opt2", "starting_structure": "a measured one from the Crystallography Open Database"}, "values": {"longitudinal_sound_speed_of_a_polycrystal_in_km/s": 4.06, "shear_sound_speed_of_a_polycrystal_in_km/s": 2.36, "Debye_mean_of_the_sound_speeds_in_km/s": 2.62, "highest_sound_speed_in_any_direction_in_km/s": 4.26, "lowest_sound_speed_in_any_direction_in_km/s": 2.33, "acoustic_impedance_of_a_polycrystal_in_MRayl": 19.0, "Debye_temperature_from_the_elastic_constants_in_K": 247, "least_lattice_thermal_conductivity_at_300_K_by_Cahill's_model_in_W/(m_K)": 0.47, "lattice_thermal_conductivity_at_300_K_by_Slack's_formula_in_W/(m_K)": null}, "notes_on_the_results": {"notes": ["Sound, from the elastic constants by VASP's vdW-DF3-opt2: in a polycrystal 4.06 km/s lengthwise and 2.36 in shear, from a bulk modulus of 42.4 GPa, a shear modulus of 26.1 GPa and a density of 4.68 g/cm³. Its acoustic impedance is 19.0 MRayl.", "The three waves' speeds in km/s are 4.02, 2.34 and 2.33 along a; 4.26, 2.33 and 2.33 along c. Over all directions they range from 2.33 to 4.26.", "Debye temperature: 247 K, from a mean speed of 2.62 km/s, which is over the single crystal's directions and weights the slowest waves most.", "Cahill's model gives 0.47 W/(m K) at 300 K for the conductivity that its lattice would have as a glass, which is roughly the least that it could have.", "In vdW-DF3-opt2 it is a metal, whose electrons carry and scatter heat, so Slack's estimate is left out.", "These runs relaxed the crystal again, and strained it, with the PAW file Y_sv. The structure given here is from a relaxation with Y_sv_GW, and its volume is 0.4% larger than theirs."]}, "run_times": {"this_calculation": ["VASP, vdW-DF3-opt2 single point for the elastic constants, 7 runs (light settings): from 18 s (2 atoms, 847 k-points) to 1.7 min (4 atoms, 378 k-points, spin-polarised) on 16 vCPUs, summing to 5.3 min.", "VASP, vdW-DF3-opt2 relaxation for the elastic constants, 2 runs (2 atoms, 4 steps): 54 s (847 k-points) and 2.6 min (2,250 k-points) on 16 vCPUs.", "The learned potential PET-OMat, finite-difference Hessian to precondition DFT's relaxation for the elastic constants, 5 runs (2 atoms): 1 to 14 s each on 4 vCPUs (AMD EPYC), summing to 39 s.", "VASP, vdW-DF3-opt2 relaxation in a fixed cell for the elastic constants, 4 runs (2 atoms, 7,935 k-points): from 82 s (1 step) to 12 min (3 steps) on 16 vCPUs, summing to 27 min.", "Together these used 9.6 vCPU-hours."]}}